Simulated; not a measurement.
{"formula": "Al2SbAs", "space_group": "P-4m2", "property": "a dopant's or impurity's charge states, levels and formation energy", "of": {"defect": "interstitial Cr"}, "series": ["Guests between the atoms in Al2SbAs (P-4m2)", "Cr between the atoms in different crystals"], "results": {"r²SCAN+rVV10": {"method": {"name": "r²SCAN+rVV10 supercell at one k-point, searched from several starting structures in PBEsol, corrected for its size, and set against HSE06's band edges, with the energies of the states that are stable or nearly so from a larger supercell of 96 atoms at four k-points", "program": "VASP 6.6.1 for the supercells and the alignment of the band edges, and our DFT code for the host's permittivities, gap in HSE06 and competing phases, with our own scripts for the search, the relaxations and the size correction", "known_error": "As it's run here, against 10 measured levels of interstitials (all in Si or Ge), this method was 0.08 eV off on average, or 7% of the gap (18% at worst), where guessing mid-gap is 27% off. Any that it didn't find in the gap (2) count as at its edge. That passed our mark. The tests of the method as it's run here weren't blind: the calculation, and our rules for which values count, were refined after results on those cases had been seen, though nothing was fitted to them. Formation energies were checked only for 8 interstitial 3d metals in Si, and were 0.43 eV (16%) from measured ones on average, and mostly too low.", "formation_energies": "They are VASP's, all raised by 0.02 eV, which is our DFT code's difference from it on single points at a charge of +1, each with its own elements. That is because VASP's PAW files here are lighter."}, "values": {"host_band_gap_in_HSE06_eV": 1.33, "stable_charges": [2, 1, 0], "further_charges_may_be_stable": true, "transition_levels": [{"charges": "+2/+1", "above_valence_band_eV": 0.35, "below_conduction_band_eV": 0.98}, {"charges": "+1/0", "above_valence_band_eV": null, "below_conduction_band_eV": null}], "formation_energy_with_fermi_level_at_valence_band_top_eV": {"+3": 0.96, "+2": 0.53, "+1": 0.88, "0": null}, "formation_energy_with_fermi_level_in_mid_gap_eV": 1.54, "growth_for_these_energies": {"favours_the_defect": "most", "chemical_potentials_from_elements_at_0_K_eV": {"Cr": -0.13}, "in_equilibrium_with": ["the phases into which the crystal would decompose, in its place", "solid CrSb from the Materials Project", "solid CrAl (structure by analogy)", "solid AlSb from the Materials Project"]}, "unpaired_electrons": {"+2": 4, "+1": 5}, "capture_of_a_carrier": {"check_of_the_relaxation_energy": {"method": "r²SCAN+rVV10 in VASP, on its own structures, corrected for each cell's size", "in_the_first_supercell_at_one_k_point_eV": 0.1, "in_96_atoms_with_four_k_points_eV": 0.1}, "charge_before": 2, "captures": "electron", "zero_phonon_line_eV": 0.98, "relaxation_energy_eV": 0.1, "mean_phonon_energy_meV": null, "huang_rhys_factor": null, "classical_barrier_to_nonradiative_capture_eV": null, "emission_peak_if_radiative_eV": 0.88, "emission_width_at_300_K_eV": 0.17}}, "bader_charges": {"method": "Bader's partition of r²SCAN+rVV10's density in our DFT code, on VASP's structures and spins, in units of e. They are usually much smaller than formal charges.", "by_the_cell's_charge": {"+2": {"guest": 0.8, "nearest_neighbours": [{"element": "Al", "count": 4, "mean_charge": 1.93, "in_the_perfect_crystal": 1.99}, {"element": "Sb", "count": 4, "mean_charge": -1.78, "in_the_perfect_crystal": -1.91}, {"element": "As", "count": 2, "mean_charge": -2.01, "in_the_perfect_crystal": -2.06}]}, "+1": {"guest": 0.67, "nearest_neighbours": [{"element": "Al", "count": 4, "mean_charge": 1.92, "in_the_perfect_crystal": 1.99}, {"element": "Sb", "count": 4, "mean_charge": -1.87, "in_the_perfect_crystal": -1.91}, {"element": "As", "count": 2, "mean_charge": -2.03, "in_the_perfect_crystal": -2.06}]}}}, "second_code": {"method": "Our DFT code repeated the stable states in r²SCAN+rVV10 as single points on VASP's structures and spins, with its own PAW files and its own energies of the elements. It then searched each for a lower electronic state, with the spin free and the atoms held. The structures, the band edges, any change in a larger supercell and any hydrogen-like estimate are taken from the first calculation, so those aren't checked.", "levels_above_valence_band": {"(+2/+1)": {"VASP_eV": 0.35, "dft_eV": 0.37, "difference_as_percent_of_the_gap": 1.7}}, "formation_energy_from_the_elements_in_mid_gap": {"VASP_eV": 1.39, "dft_eV": 1.41, "difference_as_percent": 1.7}, "search_by_charge": {"+2": "It found no state more than 0.05 eV lower.", "+1": "It found no state more than 0.05 eV lower."}}}, "HSE06": {"method": {"name": "HSE06 supercell at one k-point, with the atoms relaxed from where r²SCAN+rVV10 left them after a search in PBEsol, and corrected for its size, with r²SCAN+rVV10's changes of energy in a larger supercell of 96 atoms at four k-points", "program": "Our DFT code, after the semilocal runs in VASP 6.6.1, with our own scripts for the search, the relaxations and the size correction", "known_error": "As it's run here, against 9 measured levels of interstitials (all in Si or Ge), this method was 0.13 eV off on average, or 12% of the gap (28% at worst), where guessing mid-gap is 26% off. Any that it didn't find in the gap (2) count as at its edge. That missed our pass mark, since it lacked over a fifth of the levels. It gave no value for 1 more. The tests of the method as it's run here weren't blind: the calculation, and our rules for which values count, were refined after results on those cases had been seen, though nothing was fitted to them."}, "values": {"host_band_gap_eV": 1.34, "stable_charges": [2, 1, 0], "further_charges_may_be_stable": true, "transition_levels": [{"charges": "+2/+1", "above_valence_band_eV": 0.2, "below_conduction_band_eV": 1.14}, {"charges": "+1/0", "above_valence_band_eV": null, "below_conduction_band_eV": null}], "capture_of_a_carrier": {"check_of_the_relaxation_energy": {"method": "r²SCAN+rVV10 in VASP, on its own structures, corrected for each cell's size", "in_the_first_supercell_at_one_k_point_eV": 0.1, "in_96_atoms_with_four_k_points_eV": 0.1}, "charge_before": 2, "captures": "electron", "zero_phonon_line_eV": 1.14, "relaxation_energy_eV": 0.14, "mean_phonon_energy_meV": 31, "huang_rhys_factor": 4.6, "classical_barrier_to_nonradiative_capture_eV": 1.81, "emission_peak_if_radiative_eV": 1.01, "emission_width_at_300_K_eV": 0.21}}}, "DD-RSH-CAM": {"method": {"name": "DD-RSH-CAM supercell at one k-point, with the atoms relaxed from where r²SCAN+rVV10 left them after a search in PBEsol, and corrected for its size, with r²SCAN+rVV10's changes of energy in a larger supercell of 96 atoms at four k-points", "program": "Our DFT code, after the semilocal runs in VASP 6.6.1, with our own scripts for the search, the relaxations and the size correction", "known_error": "As it's run here, against 9 measured levels of interstitials (all in Si or Ge), this method was 0.23 eV off on average, or 20% of the gap (54% at worst), and mostly too high, where guessing mid-gap is 26% off. Any that it didn't find in the gap (2) count as at its edge. That missed our pass mark, since it lacked over a fifth of the levels. It gave no value for 1 more. The tests of the method as it's run here weren't blind: the calculation, and our rules for which values count, were refined after results on those cases had been seen, though nothing was fitted to them."}, "values": {"host_band_gap_eV": 1.42, "stable_charges": [2, 1, 0], "further_charges_may_be_stable": true, "transition_levels": [{"charges": "+2/+1", "above_valence_band_eV": 0.25, "below_conduction_band_eV": 1.17}, {"charges": "+1/0", "above_valence_band_eV": null, "below_conduction_band_eV": null}], "capture_of_a_carrier": {"check_of_the_relaxation_energy": {"method": "r²SCAN+rVV10 in VASP, on its own structures, corrected for each cell's size", "in_the_first_supercell_at_one_k_point_eV": 0.1, "in_96_atoms_with_four_k_points_eV": 0.1}, "charge_before": 2, "captures": "electron", "zero_phonon_line_eV": 1.17, "relaxation_energy_eV": 0.15, "mean_phonon_energy_meV": 31, "huang_rhys_factor": 4.6, "classical_barrier_to_nonradiative_capture_eV": 1.82, "emission_peak_if_radiative_eV": 1.03, "emission_width_at_300_K_eV": 0.22}}}}, "agreement": "The functionals r²SCAN+rVV10, HSE06 and DD-RSH-CAM agree that this defect can turn positive (a donor level), and that it is stable at a charge of +2, +1 and 0. A level counts here however deep it is, and needn't dope the crystal. Further charges may be stable in each. The one level that can be compared is (+2/+1): r²SCAN+rVV10, HSE06 and DD-RSH-CAM put it 26%, 15% and 18% of the way up their gaps, and differ by 11% of the gap. Levels that aren't settled in r²SCAN+rVV10, HSE06 and DD-RSH-CAM are left out of this comparison, and may differ more. These results aren't independent: the hybrids start from r²SCAN+rVV10's structures and spins, or from each other's, and try no other charge, and r²SCAN+rVV10 takes HSE06's band edges.", "formation_energy_from_the_elements_in_mid_gap": {"about": "The guest comes from its element at 0 K, and any atom that it replaces returns to its own, so no compound limits their chemical potentials. The Fermi level is in the middle of HSE06's gap, and each method has its own lowest charge there. The elements have r²SCAN's structures and magnetic orders in each method, but for weak moments and moves worth under 0.05 eV, and any change that r²SCAN found in a larger supercell is added in each. Unless it's noted otherwise, the r²SCAN and rev-vdW-DF2 values are VASP's, shifted by our DFT code's difference from it on single points in r²SCAN. The HSE06 value comes from the same code and supercells as its levels, with no dispersion forces. The rev-vdW-DF2 value comes from single points in VASP on r²SCAN's structures and spins, at each charge within 0.5 eV of the lowest in r²SCAN. HSE06's and rev-vdW-DF2's formation energies haven't been checked against measurements.", "r²SCAN+rVV10": {"program": "VASP, shifted towards our DFT code", "charge": 1, "energy_eV": 1.41}, "HSE06": {"no_value": "It isn't settled in this method."}, "rev-vdW-DF2": {"program": "VASP, shifted towards our DFT code", "charge": 1, "energy_eV": 1.96}, "agreement": {"on_the_sign": "they agree", "spread_eV": 0.55, "spread_as_percent_of_the_mean_size": 33}}, "explaining_quantities": {"about": "These are for the first supercell, and the charges that came out stable, except those whose energy is only an estimate. Each functional relaxes from the last one's structure, and stops once it's predicted to gain under 8 meV more (16 in r²SCAN, after its first step), so distances may be a few hundredths of an Å off its own minimum, or still the last one's. One k-point can split bonds that should be equal, by as much as 6% for a soft centre in a narrow gap, and so a splitting of that size doesn't show a real distortion. A guest's move off its site may be false too. Orbitals are Kohn–Sham ones at the supercell's one k-point, which misses the band edges, and count from that functional's own valence-band top with no correction for the cell's charge, so they aren't transition levels. The nearest atoms needn't all be bonded.", "host_band_edges_on_r²SCAN+rVV10's_structure_with_the_mean_potentials_aligned": {"r²SCAN+rVV10": {"valence_band_top_eV": 0.0, "conduction_band_bottom_eV": 1.02}, "HSE06": {"valence_band_top_eV": -0.25, "conduction_band_bottom_eV": 1.08}}, "host_static_permittivity_in_r²SCAN_principal_values": [11.1, 11.1, 11.2], "r²SCAN+rVV10": {"moments_and_shares": "within VASP's atomic spheres", "by_charge": {"+2": {"nearest_atoms_Å": {"Al": [2.77, 2.78, 2.79, 2.79], "Sb": [2.91, 2.91, 2.92, 2.92], "As": [2.98, 3.01]}, "largest_move_of_a_host_atom_Å": 0.16, "the_cell's_moment_μB": 4, "moment_on_the_guest_μB": 3.42, "highest_filled_orbital": {"eV": -0.1, "percent_on_the_guest": 61}, "lowest_empty_orbital": {"eV": 0.41, "percent_on_the_guest": 60}}, "+1": {"no_atom_moved_in_this_functional": true, "nearest_atoms_Å": {"Al": [2.75, 2.75, 2.75, 2.75], "Sb": [2.93, 2.94, 2.96, 2.96], "As": [2.94, 2.95]}, "largest_move_of_a_host_atom_Å": 0.12, "the_cell's_moment_μB": 5, "moment_on_the_guest_μB": 3.68, "highest_filled_orbital": {"eV": 0.55, "percent_on_the_guest": 66}, "lowest_empty_orbital": {"eV": 1.34, "percent_on_the_guest": 14}}}}, "HSE06": {"moments_and_shares": "Hirshfeld's and Voronoi's, in our DFT code", "by_charge": {"+2": {"nearest_atoms_Å": {"Al": [2.78, 2.78, 2.8, 2.8], "Sb": [2.89, 2.9, 2.91, 2.91], "As": [2.98, 3.0]}, "largest_move_of_a_host_atom_Å": 0.18, "the_cell's_moment_μB": 4, "moment_on_the_guest_μB": 3.77, "highest_filled_orbital": {"eV": -0.45, "percent_on_the_guest": 14}, "lowest_empty_orbital": {"eV": 0.92, "percent_on_the_guest": 43}}, "+1": {"nearest_atoms_Å": {"Al": [2.74, 2.74, 2.74, 2.75], "As": [2.95, 2.96], "Sb": [2.96, 2.97, 2.98, 2.98]}, "largest_move_of_a_host_atom_Å": 0.12, "the_cell's_moment_μB": 5, "moment_on_the_guest_μB": 4.15, "highest_filled_orbital": {"eV": 0.27, "percent_on_the_guest": 34}, "lowest_empty_orbital": {"eV": 1.7, "percent_on_the_guest": 6}}}}, "DD-RSH-CAM": {"moments_and_shares": "Hirshfeld's and Voronoi's, in our DFT code", "by_charge": {"+2": {"nearest_atoms_Å": {"Al": [2.79, 2.8, 2.81, 2.81], "Sb": [2.9, 2.91, 2.92, 2.92], "As": [2.98, 3.0]}, "largest_move_of_a_host_atom_Å": 0.18, "the_cell's_moment_μB": 4, "moment_on_the_guest_μB": 3.79, "highest_filled_orbital": {"eV": -0.47, "percent_on_the_guest": 0}, "lowest_empty_orbital": {"eV": 1.54, "percent_on_the_guest": 46}}, "+1": {"nearest_atoms_Å": {"Al": [2.74, 2.74, 2.74, 2.75], "As": [2.95, 2.96], "Sb": [2.97, 2.98, 2.99, 2.99]}, "largest_move_of_a_host_atom_Å": 0.12, "the_cell's_moment_μB": 5, "moment_on_the_guest_μB": 4.27, "highest_filled_orbital": {"eV": -0.01, "percent_on_the_guest": 21}, "lowest_empty_orbital": {"eV": 1.77, "percent_on_the_guest": 5}}}}}, "structure": {"host": {"relaxed_in": "r²SCAN+rVV10", "relaxed_by": "our DFT code", "cell": {"a": 4.179, "c": 5.918}, "sites": [["Al", "2g", 0, 0.5, 0.2691], ["Sb", "1a", 0, 0, 0], ["As", "1c", 0.5, 0.5, 0.5]], "starting_structure": "an ordered model of a disordered alloy, made by putting other elements into a structure from the Materials Project or the Crystallography Open Database and relaxing it with the learned potential PET-OMat"}, "defect_in_r²SCAN+rVV10": {"supercell_vectors_Å": [[-4.179, -8.358, -5.918], [4.179, -8.358, 5.918], [-8.358, 4.179, 5.918]], "the_16_nearest_atoms_from_the_guest_by_charge_Å": {"+2": [["Al", 2.18, 0.01, 1.7], ["Al", -2.18, 0.0, 1.72], ["Al", -0.01, 2.17, -1.75], ["Al", -0.02, -2.18, -1.74], ["Sb", 2.05, -2.06, -0.03], ["Sb", -2.05, 2.07, -0.01], ["Sb", 2.07, 2.06, -0.05], ["Sb", -2.06, -2.07, 0.0], ["As", 0.01, 0.0, 2.98], ["As", 0.0, -0.01, -3.01], ["Al", -0.01, 2.12, 4.34], ["Al", 0.01, -2.11, 4.34], ["Al", -2.11, -0.01, -4.36], ["Al", 2.12, 0.0, -4.37], ["Al", 2.04, 4.17, 1.58], ["Al", 2.05, -4.18, 1.59]], "+1": [["Al", 2.18, 0.01, 1.66], ["Al", 0.0, 2.17, -1.68], ["Al", -2.18, -0.01, 1.67], ["Al", -0.02, -2.18, -1.68], ["Sb", 2.07, -2.08, -0.01], ["Sb", -2.08, 2.08, 0.0], ["As", 0.01, 0.0, 2.94], ["As", -0.01, 0.0, -2.95], ["Sb", 2.1, 2.08, -0.01], ["Sb", -2.09, -2.1, 0.01], ["Al", 0.0, 2.09, 4.31], ["Al", 0.0, -2.1, 4.32], ["Al", 2.1, 0.0, -4.32], ["Al", -2.1, 0.0, -4.33], ["Al", 2.06, 4.18, 1.58], ["Al", 2.06, -4.18, 1.59]]}}}, "notes": {"on all the methods": ["Charges from +4 to 0 were calculated, in a supercell of 48 atoms whose images lie 11.1 Å apart. There, at one mean-value k-point, away from Γ, VASP relaxed 97 defect structures with PBEsol, and then, with r²SCAN+rVV10, the best at each charge that the defect held. A relaxation stops, often at its first step in the second functional, once it is predicted to gain under 4 meV more in the first or 8 meV in the second (16 after its first step), and that gain is counted. One that runs out of steps may have up to 50 meV left. The size correction (after Kumagai and Oba) uses a static permittivity of 11.1 to 11.2 by axis. Of the structures in PBEsol, 56 began from random places, at charges of +3, +2 and +1. An earlier best structure at each such charge was also relaxed further in PBEsol, towards a tolerance of 0.2 meV. Where PBEsol left other forms near the best there, the lowest few were relaxed in r²SCAN+rVV10 too. Last, two in PBEsol began from the best structure of a nearby charge. That stage found no clearly lower state that is counted.", "Only its likeliest places and some random ones were calculated, so a lower one may have been missed.", "A guest that takes a host atom's site, and leaves that atom between the others, can count as this defect too, but the search often misses such forms. The values aren't compared with those of the two as separate defects, which may cost less.", "Only the nearest neighbours are listed, so longer bonds may be left out.", "Every value leaves out spin–orbit coupling, which in r²SCAN+rVV10 narrows the host's gap by 0.17 eV (17%).", "The host was relaxed with its symmetry kept. On a coarser k-mesh that both codes took, VASP's gap with the supercell's PAW files differs from our DFT code's in HSE06 by +0.025 eV (+1.9%), and in DD-RSH-CAM by +0.101 eV (+7.2%). The conduction-band bottom is set by our DFT code's gap, so depths below it from VASP's cells would change by as much against VASP's own.", "DD-RSH-CAM's share of exact exchange comes from the electronic permittivity in r²SCAN, and wasn't made self-consistent. Fitted to the screening in the random-phase approximation on r²SCAN's bands, its inverse range is 1.17 Å⁻¹.", "The search can still miss a lower structure. In 91 settled defects of a random sample, twelve further random starting structures at each charge that they held lowered the least energy at some Fermi level by over 0.1 eV in 11, in r²SCAN's first supercell. The median of those falls was 0.4 eV (17% of the gap), and the largest 1.9 eV. Counting unstable charges too, 27 of 424 states fell by over 0.1 eV. This record's search had one more round than was tested there, and how often that still misses a structure wasn't measured.", "To scale any error here, 0.1 eV is 7.5% of this crystal's gap in HSE06. The tests and other runs of ours that the methods' notes cite mostly used earlier builds of the programs."], "on r²SCAN+rVV10": ["Aligned by the mean electrostatic potential, HSE06's valence-band top lies 0.25 eV below r²SCAN+rVV10's, and its conduction-band bottom 0.06 eV above r²SCAN+rVV10's, whose gap is 1.02 eV with the supercell's settings. Unless it is said below, a deep level stays put while those edges move, so its depth changes by that edge's shift.", "With r²SCAN+rVV10, VASP also relaxed the states that are stable or nearly so in a larger supercell, of 96 atoms whose images lie 14.5 Å apart, and corrected them likewise. That changed their energies by −0.04 eV at +2 and −0.01 eV at +1. In that cell they and the perfect crystal were last relaxed with four k-points in place of one, which by itself changed their energies by up to 0.04 eV. The results include those changes, while the structures and the relaxation that follows a capture are the first cell's. Any other charge takes the change of the nearest one that was repeated. Counting from the valence-band top, the first cell alone gave (+2/+1) at 0.32 eV; (+1/0) not settled.", "The level (+1/0) isn't given: a further electron may well be held like the one before it, but this method can't show how deeply. It isn't known whether the defect can turn negative.", "At a charge of +2, with four unpaired electrons and 94% of the atoms' spin on one Cr, it has 4 Al at 2.77 to 2.79 Å, 4 Sb at 2.91 Å and 2 As at 3.00 Å. At a charge of +1, with five unpaired electrons and 96% of the atoms' spin on one Cr, it has 4 Al at 2.75 Å, 4 Sb at 2.93 to 2.96 Å and 2 As at 2.95 Å.", "These energies put the crystal 37 meV per atom above its competing phases of other formulas, so it is taken as level with them, which narrows the chemical potentials' range or fixes them. From its element at 0 K, whatever else that would form, it costs 0.13 eV less.", "At a charge of +2 the defect can capture an electron from the conduction-band bottom, which frees 0.98 eV. The atoms then move, by 1.5 amu^½ Å in mass-weighted distance, and give 0.10 eV to phonons, so the emission peaks at 0.88 eV. Of that relaxation, 0.02 eV is the correction for the cell's size, mostly for the ions' polarisation beyond it. The motion and its forces are only those within the cell. They relax too little within the cell for the phonons' energy to be told from noise, but by a classical estimate the band is 0.17 eV wide at half its height at 300 K. As it came, that energy is 31 meV, for a Huang–Rhys factor of 3.3, which is only for information. The two states' parabolas cross 1.9 eV up, which is the classical barrier to capture without light. Any error in HSE06's gap passes into these energies. This isn't the light of a transition within Cr's own d or f shells, which wasn't calculated. With so little relaxation the barrier can't be told from noise either. In our tests of an earlier version of this method in GaN, emission peaks were 0.15 to 0.9 eV too low, or 4 to 26% of its gap.", "Where Cr has a partly filled d or f shell, its levels are less sure, since r²SCAN misplaces such a shell.", "These further numbers aren't settled. A state at a charge of 0 isn't counted, since some of the charge is in a band. If it is counted, then by r²SCAN+rVV10's own states, at +4, +3, +2, +1 and 0, (+1/0) lies 0.18 eV inside the conduction band. A carrier in a wide orbital is counted from its band edge there, and moves with it from r²SCAN to HSE06. The energy of so spread an electron depends on the cell. At its one k-point, the perfect crystal's lowest empty level lies 0.46 eV above the conduction-band bottom.", "These numbers aren't settled, and are only for information. With the Fermi level at the valence-band top, the formation energy came out at 2.18 eV or less at a charge of 0. A bound isn't a run's energy, but that of the next charge with a weakly bound carrier added.", "With the Fermi level at the valence-band top, the formation energy is 2.78 eV at a charge of +4. By these runs that charge is never stable, and in a larger cell the defect may not keep it.", "The size correction reaches 1.9 eV in the first supercell, so the energy at a charge of +3 is less sure.", "The chemical potentials rest on energies at 0 K in r²SCAN+rVV10, by our DFT code, of the elements, the host and any competing phases, each relaxed within its symmetry and searched for lower magnetic states in small cells. Those phases were picked from lists of known and predicted crystals by earlier calculations and learned potentials' estimates, so one may have been missed. Unmeasured cells that seem to be only the host with a little of the guest weren't counted.", "The potentials depend on a compound of which our lists have no measured structure. If it isn't really so stable, the defect would usually cost less."], "on HSE06": ["Our DFT code then relaxed the perfect cell and five of the defect's structures in HSE06, on the same lattice but without dispersion forces. The perfect cell's atoms moved by up to 0.01 Å, which gained 0.01 eV, and the defect's structures were given the same moves beforehand. The valence-band top and the gap of 1.34 eV are HSE06's by our DFT code for the crystal's own cell, whose atoms were relaxed likewise, but on a k-mesh and with its symmetry kept. That widened the gap by 0.01 eV.", "At each structure's end our DFT code searched for a lower electronic state, with the net spin free. The atoms were held in that search, so it can miss a state that is lower only once they have moved. For the states that count it found none more than 0.03 eV lower.", "With r²SCAN+rVV10, VASP also relaxed the states that are stable or nearly so in a larger supercell, of 96 atoms whose images lie 14.5 Å apart, and corrected them likewise. That changed their energies by −0.04 eV at +2 and −0.01 eV at +1. In that cell they and the perfect crystal were last relaxed with four k-points in place of one, which by itself changed their energies by up to 0.04 eV. HSE06 wasn't run in that cell, and its energies at those charges are given the same changes. Any other charge takes the change of the nearest one that was repeated.", "As the Fermi level rises through the gap, the defect's charge goes from +2 to +1, then 0. (+2/+1) lies 0.20 eV above the valence-band top and 1.14 eV below the conduction-band bottom. (+1/0) isn't settled: at a charge of 0, a further electron may well be held like the one before it, but this method can't show by how much. It isn't known whether the defect can turn negative.", "Counting from the valence-band top, the study from r²SCAN+rVV10's energies, in HSE06's gap of 1.33 eV on r²SCAN's structure, has (+2/+1) at 0.35 eV; (+1/0) not settled.", "At a charge of +2, with four unpaired electrons and 92% of the atoms' spin on one Cr, it has 4 Al at 2.78 to 2.80 Å, 4 Sb at 2.90 Å and 2 As at 2.99 Å. At a charge of +1, with five unpaired electrons and 83% of the atoms' spin on one Cr, it has 4 Al at 2.74 Å, 2 As at 2.96 Å and 4 Sb at 2.97 Å.", "In HSE06 some of the charge is in a band at a charge of 0, so that state is left out.", "The defect's own relaxation in HSE06 gained 0.02 eV at +4, 0.01 eV at +3, 0.01 eV at +2 and 0.01 eV at +1.", "At a charge of +2 the defect can capture an electron from the conduction-band bottom, which frees 1.14 eV. The atoms then move, by 2.1 amu^½ Å in mass-weighted distance, and give 0.14 eV to phonons, so the emission peaks at 1.01 eV. Of that relaxation, 0.03 eV is the correction for the cell's size, mostly for the ions' polarisation beyond it. The motion and its forces are only those within the cell. By the forces that set off that motion, the phonons' mean energy is 31 meV, and so the Huang–Rhys factor is 4.6. That makes the band 0.15 eV wide at half its height in the cold, and 0.21 eV at 300 K. The two states' parabolas cross 1.8 eV up, which is the classical barrier to capture without light. Any error in HSE06's gap passes into these energies. Stiff modes rule the phonons' mean energy, so the Huang–Rhys factor is a lower bound. This isn't the light of a transition within Cr's own d or f shells, which wasn't calculated. This hybrid's light, as it's calculated here, wasn't checked against measurement.", "Where Cr has a partly filled d or f shell, its levels are less sure, since its starting structures and spins come from semilocal functionals, and a hybrid too can misplace such a shell. That near the valence-band top, and at so high a charge, (+2/+1) may not lie in the gap at all, given the error of the correction for the cell's size.", "These further numbers aren't settled. A state at a charge of 0 isn't counted, since some of the charge is in a band. If it is counted, then by HSE06's own states, at +4, +3, +2, +1 and 0, (+1/0) lies 0.12 eV inside the conduction band. The energy of so spread an electron depends on the cell. At its one k-point, the perfect crystal's lowest empty level lies 0.49 eV above the conduction-band bottom, and the electron gains up to 0.11 eV by exchange with itself."], "on DD-RSH-CAM": ["Our DFT code then relaxed the perfect cell and five of the defect's structures in DD-RSH-CAM, on the same lattice but without dispersion forces. The perfect cell's atoms moved by up to 0.01 Å, which gained 0.00 eV, and the defect's structures were given the same moves beforehand. The valence-band top and the gap of 1.42 eV are DD-RSH-CAM's by our DFT code for the crystal's own cell, whose atoms were relaxed likewise, but on a k-mesh and with its symmetry kept. That widened the gap by 0.01 eV. DD-RSH-CAM's share of exact exchange falls from 100% at short range to 11% at long range, which is the inverse of the crystal's electronic permittivity, and is half way between at 0.4 Å.", "At each structure's end our DFT code searched for a lower electronic state, with the net spin free. The atoms were held in that search, so it can miss a state that is lower only once they have moved. For the states that count it found none more than 0.03 eV lower.", "With r²SCAN+rVV10, VASP also relaxed the states that are stable or nearly so in a larger supercell, of 96 atoms whose images lie 14.5 Å apart, and corrected them likewise. That changed their energies by −0.04 eV at +2 and −0.01 eV at +1. In that cell they and the perfect crystal were last relaxed with four k-points in place of one, which by itself changed their energies by up to 0.04 eV. DD-RSH-CAM wasn't run in that cell, and its energies at those charges are given the same changes. Any other charge takes the change of the nearest one that was repeated.", "As the Fermi level rises through the gap, the defect's charge goes from +2 to +1, then 0. (+2/+1) lies 0.25 eV above the valence-band top and 1.17 eV below the conduction-band bottom. (+1/0) isn't settled: at a charge of 0, a further electron may well be held like the one before it, but this method can't show by how much. It isn't known whether the defect can turn negative.", "Counting from the valence-band top, the study from r²SCAN+rVV10's energies, in HSE06's gap of 1.3 eV, has (+2/+1) at 0.35 eV; (+1/0) not settled. That puts (+2/+1) 0.98 eV below HSE06's conduction-band bottom.", "At a charge of +2, with four unpaired electrons and 93% of the atoms' spin on one Cr, it has 4 Al at 2.80 Å, 4 Sb at 2.92 Å and 2 As at 2.99 Å. At a charge of +1, with five unpaired electrons and 85% of the atoms' spin on one Cr, it has 4 Al at 2.74 Å, 2 As at 2.96 Å and 4 Sb at 2.98 Å.", "In DD-RSH-CAM some of the charge is in a band at a charge of +4 and 0, so those are left out.", "The defect's own relaxation in DD-RSH-CAM gained 0.03 eV at +3, 0.01 eV at +2 and 0.01 eV at +1.", "At a charge of +2 the defect can capture an electron from the conduction-band bottom, which frees 1.17 eV. The atoms then move, by 2.1 amu^½ Å in mass-weighted distance, and give 0.15 eV to phonons, so the emission peaks at 1.03 eV. Of that relaxation, 0.03 eV is the correction for the cell's size, mostly for the ions' polarisation beyond it. The motion and its forces are only those within the cell. By the forces that set off that motion, the phonons' mean energy is 31 meV, and so the Huang–Rhys factor is 4.6. That makes the band 0.16 eV wide at half its height in the cold, and 0.22 eV at 300 K. The two states' parabolas cross 1.8 eV up, which is the classical barrier to capture without light. Any error in DD-RSH-CAM's gap passes into these energies. Stiff modes rule the phonons' mean energy, so the Huang–Rhys factor is a lower bound. This isn't the light of a transition within Cr's own d or f shells, which wasn't calculated. This hybrid's light, as it's calculated here, wasn't checked against measurement.", "Where Cr has a partly filled d or f shell, its levels are less sure, since its starting structures and spins come from semilocal functionals, and a hybrid too can misplace such a shell. That near the valence-band top, and at so high a charge, (+2/+1) may not lie in the gap at all, given the error of the correction for the cell's size.", "These further numbers aren't settled. A state at a charge of 0 isn't counted, since some of the charge is in a band. If it is counted, then by DD-RSH-CAM's own states, at +4, +3, +2, +1 and 0, (+1/0) lies 0.04 eV inside the conduction band. The energy of so spread an electron depends on the cell. At its one k-point, the perfect crystal's lowest empty level lies 0.47 eV above the conduction-band bottom, and the electron gains up to 0.18 eV by exchange with itself."]}, "run_times": ["HSE06 single point, with a search for lower states, in our DFT code, 2 runs (48 to 49 atoms): 466 to 538 s each on 8 vCPUs (Intel Xeon).", "HSE06 relaxation, with a search for lower states, in our DFT code, 6 runs (48 to 49 atoms): 164 to 1,152 s each on 8 vCPUs (AMD EPYC, Intel Xeon).", "HSE06 band edges of the host in our DFT code, 2 runs (4 atoms): 13 s each on 16 vCPUs (Intel Xeon).", "HSE06 relaxation of the host's own cell in our DFT code (4 atoms): 9 s on 8 vCPUs (AMD EPYC).", "DD-RSH-CAM single point, with a search for lower states, in our DFT code, 2 runs (48 to 49 atoms): 277 to 689 s each on 8 vCPUs (AMD EPYC, Intel Xeon).", "DD-RSH-CAM relaxation, with a search for lower states, in our DFT code, 6 runs (48 to 49 atoms): 666 to 3,420 s each on 8 vCPUs (AMD EPYC, Intel Xeon).", "DD-RSH-CAM band edges of the host in our DFT code, 2 runs (4 atoms): 14 to 16 s each on 16 vCPUs (Intel Xeon).", "DD-RSH-CAM relaxation of the host's own cell in our DFT code (4 atoms): 16 s on 8 vCPUs (Intel Xeon).", "HSE06 single point of a reference in our DFT code (2 atoms): 29 s on 8 vCPUs (AMD EPYC).", "r²SCAN+rVV10 single point, with a search for lower states, in our DFT code, 3 runs (48 to 49 atoms): 50 to 109 s each on 8 vCPUs (AMD EPYC).", "r²SCAN+rVV10 single point of a reference in our DFT code (2 atoms): 6 s on 8 vCPUs (AMD EPYC)."]}